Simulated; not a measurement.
{"step": "Rh(acac)(cod)* → Rh(acac)* + cod*", "covered_by": "Si*, 16 in the cell, or 10.2 a nm²", "abbreviations": {"acac": "acetylacetonate, C5H7O2", "cod": "1,5-cyclooctadiene, C8H12"}, "face": "Rh(111)", "about": "Part of a network of reactions for the thermal atomic layer deposition of Rh on itself. The slab was cut from the crystal at rev-vdW-DF2's lattice (a = 3.811 Å), and is 6.6 Å thick, with its lowest 50% of atoms held. In rev-vdW-DF2's tests of this slab with Cl, CO and an adatom, a finer k-mesh than the energies' moved an energy of adsorption by up to 0.01 eV (0.6%), a wider cell (where the site was the same) by 0.04 eV (2.1%), and more held layers by 0.06 eV (3.0%), where the percentages are of those energies' mean size. The clean slab has no moment in rev-vdW-DF2, but r²SCAN+rVV10 has a magnetic state that is 3 meV an atom lower, which isn't used.", "method": "Plane-wave PAW DFT in our DFT code. rev-vdW-DF2 made the structures and vibrations, from starts that learned potentials proposed, and r²SCAN+rVV10, optB88-vdW and RPBE are single points on those structures. optB88-vdW is close kin to rev-vdW-DF2, so their agreement shows little. RPBE has no dispersion, so it binds large fragments too weakly, to the slab and to each other. A star marks what is adsorbed. Energies are electronic, with no zero-point energy unless they say so. PET-MAD ran with D3 dispersion. The slab is Rh100, with its lowest 50 atoms held, in a cell of 1.57 nm² by 27.5 Å, with a dipole correction. Its k-mesh is 2×2 shifted for structures and 3×3 for energies, which are extrapolated from a Gaussian smearing of 0.2 eV. Each energy had a search for lower electronic states. rev-vdW-DF2's also tested for a magnet, and the other methods have spin only where it found one. In a bond or a structure the slab's atoms are marked (s) and the layer's (l), and z is from the slab's highest atom under the layer alone. Atoms count as bonded within 1.22 times the sum of their covalent radii plus 0.1 Å, and hollows of different stacking aren't told apart. Wavenumbers are with the slab held still, so by the reduced mass the stretch of a bond to one of its atoms is too low, by up to about half where that atom is much the lighter. The layer is held still too, so the stretch of a heavy atom's bond to one of its light atoms can be several times too low. The layer serves as the surface. Its atoms stay near their places in the lowest arrangement found in which all touch the slab, and none of the slab's moves by over about 1.8 Å. Each energy is taken against that layer alone. Whatever the equation names is added to the whole layer. Whether such a layer would form, or last at a process's temperature, isn't tested here. Each reactant and product is at its lowest found, in a cell of its own with the whole layer.", "the_layer_alone_in_rev-vdW-DF2": {"copies_by_their_bonds": {"Si to 3 Rh": 16}, "contacts_of_bonding_length_between_copies": {"Si–Si": 19}}, "search": "The learned potential PET-MAD began 64 scans, and refined the lowest. Another search began from a low pose of Rh(acac)(cod)* that DFT had relaxed. DFT tried only the lowest few paths, and a lower one may exist. Moves between sites are taken to be faster than the step.", "known_errors": ["Against 15 barriers of small molecules on Ru, Rh, Ir and NiAl, derived from measurements (three are those of functionals that match molecular beams, one of them RPBE), the mean absolute error was 0.41 eV (46% of the mean size) in rev-vdW-DF2, 0.50 (55%) in r²SCAN+rVV10, 0.35 (39%) in optB88-vdW and 0.16 (18%) in RPBE. On average rev-vdW-DF2 put the 7 from the gas 0.56 eV (77%) too low, the 5 splittings on the surface 0.29 eV (31%) too low and the 3 recombinations 0.28 eV (22%) too high. In rev-vdW-DF2, 29 differences between them of over 0.2 eV (0.87 on average) were 58% off, and 86% had the right sign. So rev-vdW-DF2 missed our pass mark (0.2 eV and 25%, with differences under 50% off and 85% right in sign). RPBE met it. Trends between faces are barely tested. No measured case had a halogen, a precursor or a large ligand, or was on Mo or a silicide.", "In all 26 whole reactions that were checked against tabulated enthalpies (of metal halides, carbonyls and RuO₄), all four methods put the way from the gaseous precursor to the film too far uphill, by a mean 1.6 to 1.9 eV a molecule (47% to 57% of the mean size). Their spread doesn't show this error, and how it's shared among the steps is unknown.", "That check is of clean faces. Among spectators only two values were checked, water's binding among O on Ru and CO's barrier to burning among O on Rh (with 0.44 of a layer, against the measured 0.5), and the mean absolute error was 0.18 eV (20% of the mean size) in rev-vdW-DF2, 0.33 (37%) in r²SCAN+rVV10, 0.18 (21%) in optB88-vdW and 0.27 (30%) in RPBE. These are too few for a pass.", "A lower arrangement may exist. A fragment that is no step's reactant has seldom had such a start.", "Of 161 random states and tops on covered faces, a search twice as long from another seed found one lower by over 0.1 eV for 29 (18%), by 1.12 eV at most, and only a higher one for 25. It found one for 1 of the 2 that had none.", "In 14 random cases with no spin in the narrower cells, VASP's r²SCAN+rVV10 gave the saddles' heights over their two ends within 0.008 eV of this program's on average (1.0% of their mean size), and 0.04 eV at worst."], "outcome": "On the lowest proposed path DFT couldn't converge this step's saddle, so the barrier is only an estimate, which may be too high or too low. The top is no stationary point: DFT relaxed it with its reacting coordinates held where PET-MAD's path was highest, and with springs on any other bond within the adsorbate that was about to part. Its distances from the slab were held too, as a first relaxation slid away from that point or was otherwise unsound. ", "in_rev-vdW-DF2": {"apart": {"Rh(acac)(cod)*": "Rh to 3 Si; O to 1 Si (×2); C to 1 Si"}, "at_the_top": {"bonds_to_the_slab_Å": {"Rh1–Si(l)": [2.21, 2.22], "Rh1–Rh(s)": [2.76], "O7–Si(l)": [1.7], "C10–Si(l)": [1.97], "O15–Si(l)": [1.77]}, "own_bonds_Å": {"C2–C6": 1.49, "C6–O7": 1.36, "C6–C8": 1.35, "C8–C10": 1.5, "C10–C11": 1.51, "Rh1–O15": 2.26, "C10–O15": 1.49, "C16–C18": 1.34, "C18–C20": 1.5, "C20–C23": 1.55, "C23–C26": 1.51, "C26–C28": 1.35, "C28–C30": 1.5, "C16–C33": 1.51, "C30–C33": 1.54}, "bader_charge_e": -2.65, "bader_charges_e": {"Rh1": -0.56, "C2": 0.03, "C6": 0.52, "O7": -1.36, "C8": -0.06, "C10": -0.19, "C11": 0.02, "O15": -1.22, "C16": -0.03, "C18": -0.08, "C20": 0.03, "C23": 0.05, "C26": -0.04, "C28": -0.07, "C30": 0.05, "C33": 0.06}, "work_function_eV": {"the_layer_alone": 5.13, "with_it": 3.99}, "wavenumbers_cm-1": "58i 50 56 61 66 78 88 98 103 142 146 171 179 187 201 218 233 249 260 264 278 299 315 323 350 357 408 447 475 494 538 575 628 640 648 696 699 708 722 759 777 812 825 875 885 893 939 944 967 973 987 1006 1007 1010 1018 1058 1076 1079 1139 1141 1174 1190 1193 1218 1232 1251 1294 1295 1303 1333 1345 1353 1359 1374 1383 1397 1407 1409 1410 1419 1431 1433 1468 1606 1620 1638 2879 2895 2902 2923 2925 2947 2952 2956 2967 2971 2985 2993 3003 3011 3014 3026 3037 3047 3094"}}, "notes": ["Rh(acac)(cod)* is bound differently on the clean face (Rh to 2 Rh; C to 1 Rh (×3); O to 1 Rh (×2)), so the two faces' values are of unlike states.", "The clean face's top is no saddle.", "The two faces' tops are bound in unlike ways, so their difference includes a change of path."], "doubts": ["Some of these results are doubtful; see the notes after them."], "notes_on_the_results": {"doubts": ["Rh(acac)(cod)* is 0.29 eV higher in rev-vdW-DF2 in the lowest pose found with no bond past the usual limit.", "In rev-vdW-DF2 2 of 4 starts of Rh(acac)(cod)* didn't stay as they were. The lowest of those became Rh(cod)* + acac*, 0.39 eV below the given state, which may be short-lived.", "The top moves an atom of the slab or the layer by 1.39 Å, so it doesn't simply lie on the face as that was cut."]}, "run_times": ["a search for a fragment's layers with the learned potential PET-MAD (133 atoms): 6,800 s on 16 vCPUs (Intel Xeon).", "anneals by molecular dynamics, and relaxations with a learned potential, and not DFT (116 atoms): 136 s on one shared H100.", "relaxations with a learned potential, and not DFT (116 atoms): 2 s on one shared H100.", "rev-vdW-DF2 relaxation of a slab in our DFT code, 5 runs (116 atoms): 105 to 177 s each on 16 vCPUs (AMD EPYC, Intel Xeon).", "rev-vdW-DF2 single point on a slab in our DFT code, with a search for lower electronic states, 3 runs (116 atoms): 72 to 1,750 s each on 16 vCPUs (AMD EPYC, Intel Xeon).", "a search for a fragment's poses with the learned potential PET-MAD (151 atoms): 4,285 s on 16 vCPUs (Intel Xeon).", "a search for a step's saddles with the learned potential PET-MAD, 2 runs (151 atoms): 7,078 to 13,020 s each on 16 vCPUs (AMD EPYC, Intel Xeon).", "rev-vdW-DF2 search for a saddle and its ends in our DFT code, with the learned potential PET-MAD choosing the steps, 3 runs (151 atoms): 2,441 to 15,969 s each on 16 vCPUs (AMD EPYC, Intel Xeon).", "r²SCAN+rVV10 single point on a slab in our DFT code, with a search for lower electronic states, 2 runs (116 to 151 atoms): 621 to 1,183 s each on 16 vCPUs (AMD EPYC, Intel Xeon).", "optB88-vdW single point on a slab in our DFT code, with a search for lower electronic states, 2 runs (116 to 151 atoms): 141 to 810 s each on 16 vCPUs (Intel Xeon).", "RPBE single point on a slab in our DFT code, with a search for lower electronic states, 2 runs (116 to 151 atoms): 296 to 378 s each on 16 vCPUs (Intel Xeon).", "rev-vdW-DF2 relaxation of a held top in our DFT code, with the learned potential PET-MAD choosing the steps, 2 runs (151 atoms): 391 to 878 s each on 16 vCPUs (AMD EPYC, Intel Xeon).", "a run of our DFT code that needed more memory (151 atoms): 555 s on 16 vCPUs (AMD EPYC).", "rev-vdW-DF2 single point on a slab in our DFT code, with a search for lower electronic states (151 atoms): 519 s on 32 vCPUs (AMD EPYC).", "rev-vdW-DF2 force constants of an adsorbate by finite differences in our DFT code, 6 runs (151 atoms): 1,545 to 2,467 s each on 16 vCPUs (AMD EPYC, Intel Xeon)."]}